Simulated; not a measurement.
{"formula": "Li2ScNpO6", "space_group": "R3", "property": "refractive index and optical absorption", "method": {"name": "r²SCAN with spin–orbit coupling, by independent particles, with the shift that would give HSE06's gap without the coupling, and without excitons, local fields or phonons", "program": "dft", "known_error": "In our tests it missed 15 measured gaps of compounds of Tl, Pb or Bi by 0.4 eV on average, mostly too low, and eight refractive indices were 4% too high."}, "notes": ["Each transition is smeared by 0.1 eV, which limits how well an onset is placed.", "The remaining notes are on the crystal's structure and ground state.", "Where empty 5f levels set the gap, that in r²SCAN can be far narrower than a hybrid functional's, and we haven't tested it against measurement.", "With spin–orbit coupling a gap in r²SCAN is usually too narrow, so it needn't be nearer the real one than the gap without."], "caution": "Some of these results are doubtful; see the notes after them.", "structure": {"cell": {"a": 5.252, "c": 14.225}, "sites": [["Li", "3a", 0, 0, 0], ["Li", "3a", 0, 0, 0.4888], ["Sc", "3a", 0, 0, 0.2108], ["Np", "3a", 0, 0, 0.7072], ["O", "9b", 0.0334, 0.3383, 0.7832], ["O", "9b", 0.0374, 0.6829, 0.288]], "relaxed_in": "r²SCAN", "starting_structure": "a calculated one from the Alexandria database"}, "values": {"refractive_index_at_long_wavelengths": 2.18, "electronic_permittivity": 4.73, "refractive_index_at_589_nm": 2.29, "refractive_index_at_589_nm_by_polarisation": {"across c": 2.29, "along c": 2.28}, "birefringence_at_long_wavelengths": 0.003, "birefringence_at_589_nm": 0.008, "abbe_number": null, "onset_of_direct_absorption_at_1_per_μm_eV": 2.71, "onset_above_band_gap_eV": 0.02, "onset_of_direct_absorption_at_10_per_μm_eV": 3.91, "direct_absorption_at_589_nm_per_μm": 0, "efficiency_of_an_ideal_solar_cell_0.5_μm_thick_by_direct_absorption_percent": 8.3}, "ground_state": {"method": "r²SCAN", "program": "dft", "energy_above_hull_meV_per_atom": 67, "magnetic_order": "none"}, "notes_on_the_results": {"notes": ["Every transition is moved up by 1.68 eV, which without the coupling would make the least direct gap 2.94 eV, as in HSE06. The coupling narrows r²SCAN's least direct gap by 0.23 eV, to 1.03 eV, which the shift makes 2.71 eV. It narrows r²SCAN's band gap by 0.23 eV, and the same change turns the 2.92 eV in HSE06 into 2.69 eV.", "Up to 10 eV, the mean ε₂, smoothed by 0.1 eV, has 5 peaks, of which the lowest in energy and the most prominent are 0.94 at 2.9 eV, 6.3 at 4.8 eV, 6.9 at 7.6 eV and 4.9 at 9.4 eV.", "The mean index rises by 0.1368 from 656 to 486 nm, for an Abbe number of 9.4, which doesn't count, since the crystal absorbs at or near those wavelengths.", "Sunlight (AM1.5G) offers 4.1 mA/cm² above the band gap of 2.69 eV, of which a film 500 nm thick on a mirror, with no reflection at its front, absorbs 3.8. With only the radiative loss of a perfect absorber with that gap, a film's efficiency would be 8.3%. That is as uncertain as the absorption near the edge.", "Without the coupling, by the same functional and shift, absorption would reach 1 per μm at 2.95 eV, which is 0.03 eV above its band gap of 2.92 eV; the index at 589 nm would be 2.27; the Abbe number would be 15.1; a film's efficiency would be 4.5%.", "With an empty 5f shell, the real absorption can begin far under HSE06's gap. UO₃'s begins about 1 eV under it (Wei et al., Chem. Sci. 16, 6744, 2025), and uranyl salts absorb from 2.5 eV (Skrodzki et al., Sci. Rep. 8, 11629, 2018), though our HSE06 gives UO₂F₂ a gap of 5.0 eV. The shift exceeds the unshifted direct gap with the coupling, so the strength of the absorption near the edge is uncertain. r²SCAN misplaces the f levels of Np, so the transitions from or to them are unreliable."]}, "run_times": {"this_property": ["r²SCAN single point (10 atoms, 98 k-points): 11 s on 4 vCPUs (Intel Xeon).", "HSE06 single point with band energies (10 atoms, 5×5×5 k-mesh, bands at 5 k-points): 99 s on 16 vCPUs (Intel Xeon).", "r²SCAN+SOC single point with band energies (10 atoms, 98 k-points, with a search for the band edges over many further k-points): 31 s on 16 vCPUs (AMD EPYC).", "r²SCAN+SOC single point with independent-particle optics (10 atoms, 196 k-points, 12,544-point k-mesh for the optics, 88 empty bands): 26 min on 32 vCPUs (Intel Xeon).", "r²SCAN single point with independent-particle optics (10 atoms, 196 k-points, 12,544-point k-mesh for the optics, 44 empty bands): 8.7 min on 16 vCPUs (Intel Xeon).", "r²SCAN single point with independent-particle optics (10 atoms, 162 k-points, 44 empty bands, k·p interpolation between the k-points): 28 min on 4 vCPUs (Intel Xeon).", "Together these used 19 vCPU-hours."]}}